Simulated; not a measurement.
{"formula": "MgSiO3", "space_group": "C2/c", "property": "core-level shift in X-ray photoemission", "of": {"line": "O 1s", "reference": "IrO₂, in space group 136"}, "method": {"name": "r²SCAN without spin–orbit coupling, with a core electron taken out of one atom in a supercell of 60 atoms, and the valence electrons relaxed (ΔSCF). Our own script subtracts the reference crystal's result", "program": "VASP 6.6.1, with our DFT code and pydefect 0.10.1 for a charged supercell's images", "known_error": "In our tests on 16 lines of oxides with a gap, 11 shifts were 0.4 to 1.5 eV above the measured ones, by 1.1 on average, and the others, which were Ti's and those of the narrow-gap Bi₂O₂Se, were up to 0.8 below them."}, "notes": ["The hole leaves the supercell charged. The screening part includes a correction of +0.87 eV for its periodic images, with the electrons' permittivity of 2.8 that our DFT code gives in r²SCAN.", "Counted from the valence band's top, as the known error's measurements of such crystals are too, a shift tells as much of that top as of the atom's charge. Counted from the Fermi level, as most spectra are, the line would lie higher by up to that top's real distance from the conduction band. The top is r²SCAN's, whose error differs between kinds of state, so a small shift between two crystals with unlike tops may be the functional's.", "The sites of O are numbered as the structure lists them, and a value without a site is the mean over its atoms.", "A positive shift is a higher binding energy than the reference's. The initial-state part is from the level's depth in the ground state, and the screening part is positive where the hole is screened less well than in the reference. Satellites, vibrations and surfaces are left out.", "The level's depth is from the crystal's own cell, and the screening part from two runs of the supercell with the same settings, with the hole and without. There the hole's atom is a species of its own, and the others may have softer PAW files.", "The reference was calculated at its measured structure.", "The remaining notes are on the crystal's structure and ground state.", "A real form can lie above another if it is made at high pressure or temperature. DFT can also misrank two forms, as r²SCAN puts rutile above anatase, and hcp Co above bcc.", "The gap in r²SCAN is typically 20 to 30% too narrow, by our tests."], "values": {"binding_energy_from_the_valence_band_top_eV": 529.4, "binding_energy_shift_eV": -0.6, "initial_state_part_eV": -3.56, "screening_part_eV": 2.96, "binding_energy_from_the_valence_band_top_by_site_eV": {"O1": 528.69, "O2": 529.23, "O3": 530.28}, "binding_energy_shift_by_site_eV": {"O1": -1.31, "O2": -0.77, "O3": 0.28}, "initial_state_part_by_site_eV": {"O1": -4.27, "O2": -3.74, "O3": -2.68}, "screening_part_by_site_eV": {"O1": 2.96, "O2": 2.97, "O3": 2.96}, "counted_from": "the valence band's top", "reference_counted_from": "the Fermi level"}, "structure": {"cell": {"a": 9.39, "b": 8.818, "c": 4.993, "beta": 102.45}, "sites": [["Mg", "4e", 0, 0.0958, 0.25], ["Mg", "4e", 0, 0.7286, 0.25], ["Si", "8f", 0.2017, 0.4095, 0.2853], ["O", "8f", 0.1211, 0.2656, 0.1322], ["O", "8f", 0.1218, 0.0916, 0.6408], ["O", "8f", 0.1469, 0.4419, 0.5785]], "relaxed_in": "r²SCAN", "starting_structure": "a calculated one from the Materials Project"}, "ground_state": {"method": "r²SCAN", "program": "our DFT code", "energy_above_hull_meV_per_atom": 9, "magnetic_order": "none"}, "notes_on_the_results": {"notes": ["The remaining notes are on the crystal's structure and ground state.", "The crystal lies 9 meV per atom above another structure of this formula, a measured one (COD 1548551) in space group P2_1/c."]}, "run_times": {"this_property": ["Our DFT code, r²SCAN DFPT permittivity and Born charges with their ground state (20 atoms, 48 k-points, further k-points of its own for the field's response): 8 s on 16 vCPUs (AMD EPYC).", "pydefect, image-charge correction: 2 s on 4 vCPUs (AMD EPYC).", "Its runs, timed or not, include those on its reference."]}}